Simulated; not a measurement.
{"material": "amorphous Si₆₉P₂₁Sr₁₀ oxide", "family": "silicate glasses and oxynitrides", "design": {"base": "Si", "second": "P", "second_percent": 21, "third": "Sr", "third_percent": 10, "fourth": null, "fourth_percent": 0, "nitrogen": 0}, "nominal_atomic_percent": {"O": 66.72, "P": 6.99, "Si": 22.96, "Sr": 3.33}, "method": "One cell of this glass, which learned potentials quenched from the melt and DFT then relaxed. One cell's values scatter about the glass's. Springs kept the hot anions from pairing. So fast a quench leaves more disorder than a real glass has, and the composition may really crystallise or unmix. VASP then calculated the cells in r²SCAN+rVV10 at one k-point, without spin. A cell counts as relaxed if no force is over 0.15 eV/Å. A learned potential proposes how the ions follow a strain or a field, and directions in which it slides are pinned. That can leave one cell's modulus a fifth too high. The moduli are Voigt's averages, an upper bound. Neighbours are counted within 1.32 times the cation's usual distance to its three nearest anions, and their means are over the cations. The mean bond length averages each kind of bond's median. The formation energy is from the elements' crystals and molecules, whose runs had their own cutoff and k-meshes, with no correction. The electrons' responses are plain r²SCAN's. The spectrum is of independent electrons on a finer mesh, with the empty bands raised by HSE06's shift. Tauc's line is fitted where α is 30,000 to 200,000 per cm, and no gap is given where it ends well below the cells' lowest transitions. The index is at 633 nm, from ε∞ in a finite field, with that spectrum's dispersion.", "check_against_measurements": {"summary": "Against measurements on dense films and bulk glasses of oxides and oxynitrides, this method's mean error, and its root-mean-square error in a change, were: density 1% low and 5% (45 cases); Young's modulus 18% low and 21% (29 cases); index 1% high and 3% (34 cases); dielectric constant κ 3% low and 37% (76 cases); Tauc gap 13% low and 23% (31 cases, and 1 with no value). Over amorphous materials of all sorts, they were 1% high and 2% for 50 bond lengths, and 1% high and 13% for 53 coordination numbers. No formation energy or thermal conductivity was compared.", "properties": {"density": {"bar": "met", "least_change_taken_as_resolved": "12%"}, "Young's modulus": {"bar": "missed, with an error in a change of 21% (23% among films), against a bar of 11% and 64% for predicting no change", "least_change_taken_as_resolved": "26%"}, "refractive index": {"bar": "missed, with an error in a change of 4.1% among films, against a bar of 3.5% and 19% for predicting no change", "least_change_taken_as_resolved": "7%"}, "dielectric constant κ": {"bar": "missed, with an error in a change of 37% (45% among films), against a bar of 15% and 90% for predicting no change", "least_change_taken_as_resolved": "45%"}, "Tauc gap": {"bar": "missed, with an error in a change of 23%, against a bar of 9% and 39% for predicting no change", "least_change_taken_as_resolved": "26%"}, "mean bond length": {"bar": "missed, with an error in a change of 2.7% among films, against a bar of 2% and 22% for predicting no change", "least_change_taken_as_resolved": "4%"}, "mean coordination number": {"bar": "missed, with an error in a change of 13% (15% among films), against a bar of 10% and 69% for predicting no change", "least_change_taken_as_resolved": "17%"}}}, "atoms_in_the_cell": {"O": 69, "P": 8, "Si": 23, "Sr": 3}, "density_g_per_cm3": 2.677, "youngs_modulus_gpa": 75.516, "mean_coordination": 4.382, "mean_bond_length_angstrom": 1.762, "formation_energy_ev_per_atom": -2.843, "bulk_modulus_gpa": 47.908, "shear_modulus_gpa": 30.517, "failures": [], "structure_from_the_learned_potential": {"cubic_cell_side_angstrom": 11.188, "positions_angstrom": {"O": [[6.41, 6.146, 9.275], [10.412, 3.485, 3.536], [1.341, 3.035, 7.6], [1.55, 6.52, 4.078], [4.656, 10.241, 4.224], [1.302, 6.995, 1.631], [8.192, 2.642, 4.672], [2.631, 6.966, 6.769], [7.413, 9.692, 6.422], [8.071, 7.351, 4.338], [3.278, 8.471, 1.39], [0.817, 5.537, 7.9], [5.291, 5.846, 4.706], [7.674, 3.765, 9.359], [9.726, 2.163, 9.841], [2.47, 8.745, 3.71], [7.5, 6.492, 6.804], [2.004, 4.133, 3.439], [8.257, 7.16, 1.609], [5.23, 4.166, 10.486], [0.72, 4.75, 5.579], [9.392, 8.419, 8.636], [0.672, 8.062, 7.762], [8.288, 9.566, 10.798], [2.76, 9.844, 10.567], [4.923, 6.018, 7.207], [9.91, 9.99, 2.104], [9.819, 5.367, 1.822], [2.808, 10.076, 6.049], [4.023, 1.166, 5.624], [1.277, 10.1, 1.458], [10.397, 3.027, 6.124], [9.705, 4.721, 10.684], [9.093, 2.835, 1.334], [7.526, 9.322, 2.716], [6.732, 2.541, 6.794], [8.098, 0.545, 2.573], [4.447, 2.029, 0.552], [3.576, 10.892, 1.548], [3.127, 2.922, 9.563], [0.495, 3.683, 1.285], [10.407, 11.078, 8.977], [10.809, 9.078, 10.927], [7.11, 10.552, 8.866], [5.001, 10.635, 7.349], [2.782, 0.843, 7.942], [8.984, 5.053, 5.143], [9.083, 10.254, 4.368], [10.102, 4.164, 8.199], [4.319, 7.946, 5.381], [9.888, 7.237, 6.276], [9.394, 7.027, 10.706], [8.562, 0.818, 6.298], [7.09, 0.599, 11.055], [7.351, 5.226, 0.332], [6.544, 0.844, 4.876], [4.811, 1.413, 3.043], [0.967, 1.584, 9.776], [2.358, 1.974, 2.127], [5.945, 7.223, 2.744], [2.304, 6.92, 9.273], [2.929, 4.141, 0.746], [5.568, 4.677, 2.496], [10.718, 0.51, 0.236], [3.701, 6.362, 2.782], [5.805, 9.592, 10.787], [10.119, 9.81, 6.592], [3.155, 5.058, 5.37], [5.921, 8.289, 8.052]], "P": [[2.703, 9.789, 0.858], [6.993, 10.441, 10.455], [8.616, 10.412, 2.895], [10.703, 0.974, 9.907], [1.819, 5.141, 4.618], [7.446, 1.802, 5.766], [5.149, 5.927, 3.172], [1.652, 6.828, 7.908]], "Si": [[8.596, 6.519, 5.615], [2.363, 7.401, 2.718], [3.51, 9.221, 4.833], [1.944, 3.527, 1.929], [0.151, 4.038, 7.094], [10.152, 3.773, 1.951], [4.992, 0.613, 4.453], [9.425, 8.56, 10.24], [8.789, 10.434, 5.957], [8.832, 5.919, 0.627], [10.95, 10.215, 0.864], [7.502, 7.682, 2.867], [4.082, 6.385, 5.865], [10.322, 8.386, 7.322], [6.255, 6.71, 7.758], [3.762, 1.265, 1.811], [3.612, 0.095, 6.796], [6.688, 4.785, 10.125], [9.308, 3.716, 9.512], [2.055, 2.09, 8.667], [6.349, 9.809, 7.648], [9.557, 3.568, 4.882], [3.924, 3.331, 10.894]], "Sr": [[0.663, 5.914, 10.937], [6.924, 2.409, 1.606], [4.33, 7.876, 10.309]]}}, "structure_relaxed_by_dft": {"cubic_cell_side_angstrom": 11.193, "positions_angstrom": {"O": [[6.43, 6.154, 9.278], [10.407, 3.481, 3.538], [1.355, 3.048, 7.605], [1.55, 6.53, 4.081], [4.67, 10.243, 4.235], [1.313, 6.99, 1.627], [8.198, 2.637, 4.686], [2.64, 6.958, 6.779], [7.429, 9.692, 6.426], [8.076, 7.357, 4.342], [3.275, 8.486, 1.406], [0.805, 5.549, 7.886], [5.299, 5.833, 4.703], [7.678, 3.765, 9.365], [9.744, 2.172, 9.855], [2.476, 8.751, 3.717], [7.509, 6.495, 6.809], [1.995, 4.15, 3.435], [8.266, 7.159, 1.612], [5.225, 4.184, 10.477], [0.723, 4.747, 5.573], [9.413, 8.425, 8.639], [0.683, 8.06, 7.758], [8.277, 9.56, 10.799], [2.733, 9.821, 10.575], [4.933, 6.005, 7.212], [9.905, 10.021, 2.107], [9.81, 5.357, 1.829], [2.815, 10.074, 6.059], [4.018, 1.169, 5.621], [1.272, 10.104, 1.468], [10.402, 3.033, 6.134], [9.705, 4.725, 10.694], [9.108, 2.817, 1.322], [7.54, 9.326, 2.715], [6.743, 2.548, 6.806], [8.082, 0.547, 2.592], [4.453, 2.04, 0.551], [3.567, 10.909, 1.518], [3.125, 2.925, 9.572], [0.494, 3.688, 1.286], [10.396, 11.092, 8.981], [10.802, 9.084, 10.943], [7.114, 10.548, 8.873], [5.014, 10.645, 7.339], [2.788, 0.841, 7.951], [8.987, 5.055, 5.146], [9.084, 10.266, 4.37], [10.113, 4.169, 8.209], [4.322, 7.935, 5.378], [9.894, 7.245, 6.279], [9.385, 7.028, 10.706], [8.561, 0.82, 6.306], [7.081, 0.58, 11.067], [7.349, 5.225, 0.334], [6.546, 0.853, 4.893], [4.82, 1.404, 3.038], [0.964, 1.581, 9.77], [2.366, 1.985, 2.13], [5.953, 7.215, 2.751], [2.295, 6.906, 9.279], [2.933, 4.154, 0.745], [5.554, 4.679, 2.482], [10.728, 0.513, 0.23], [3.707, 6.371, 2.799], [5.801, 9.58, 10.776], [10.138, 9.823, 6.591], [3.154, 5.062, 5.362], [5.921, 8.29, 8.049]], "P": [[2.692, 9.793, 0.861], [6.986, 10.433, 10.455], [8.613, 10.425, 2.903], [10.708, 0.978, 9.911], [1.816, 5.152, 4.616], [7.449, 1.805, 5.779], [5.151, 5.926, 3.172], [1.654, 6.828, 7.908]], "Si": [[8.604, 6.525, 5.618], [2.37, 7.412, 2.719], [3.519, 9.222, 4.841], [1.945, 3.539, 1.93], [0.159, 4.049, 7.098], [10.154, 3.764, 1.951], [4.998, 0.615, 4.457], [9.425, 8.563, 10.244], [8.802, 10.443, 5.962], [8.833, 5.916, 0.626], [10.951, 10.225, 0.871], [7.508, 7.686, 2.87], [4.093, 6.375, 5.868], [10.339, 8.396, 7.32], [6.261, 6.712, 7.76], [3.767, 1.269, 1.809], [3.617, 0.097, 6.798], [6.692, 4.789, 10.128], [9.313, 3.717, 9.517], [2.06, 2.091, 8.667], [6.356, 9.811, 7.647], [9.559, 3.569, 4.89], [3.928, 3.34, 10.898]], "Sr": [[0.655, 5.923, 10.944], [6.935, 2.394, 1.59], [4.314, 7.874, 10.309]]}}, "run_times": ["melt and quench on the learned potential PET-MAD-S 1.6 (with VASP's single points, to correct its pressure), 6 runs (98 to 103 atoms): 5,105 to 10,872 s each on 4 vCPUs (AMD EPYC).", "r²SCAN+rVV10 relaxation in VASP, 6 runs (98 to 103 atoms): 300 to 1,585 s each on 16 vCPUs (AMD EPYC).", "r²SCAN response to a field in VASP, 4 runs (98 to 103 atoms): 832 to 1,984 s each on 16 vCPUs (AMD EPYC, Intel Xeon).", "r²SCAN+rVV10 force constants in VASP, 4 runs (98 to 103 atoms): 530 to 1,052 s each on 16 vCPUs (AMD EPYC, Intel Xeon).", "r²SCAN+rVV10 elastic constants in VASP, 6 runs (98 to 103 atoms): 644 to 1,401 s each on 16 vCPUs (AMD EPYC, Intel Xeon).", "HSE06 levels in VASP, 4 runs (98 to 103 atoms): 142 to 163 s each on 16 vCPUs (AMD EPYC, Intel Xeon).", "r²SCAN optical spectrum in VASP, 4 runs (98 to 103 atoms): 358 to 668 s each on 16 vCPUs (AMD EPYC, Intel Xeon).", "r²SCAN response to a field in VASP (again, by damped steps, as the Born charges had missed their sum rule) (103 atoms): 1,813 s on 16 vCPUs (AMD EPYC)."]}